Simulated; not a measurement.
{"conductor": "TiN (rock salt)", "space_group": "Fm-3m (225)", "shape": "a free-standing wire along [110]", "atoms_in_the_bare_cut's_repeat": "Ti3N3", "nominal_diameter_nm_at_r²SCAN's_lattice": 0.49, "series": ["The wires of TiN (rock salt) along [110]"], "about": "The ballistic conductance counts the channels that are open along the current, with the atoms at rest. It's the most that this perfect periodic structure could pass, with ideal contacts, and isn't a resistivity: a real line conducts far less once it's longer than a mean free path, and roughness can scatter its surface's states most.", "method": "Plane-wave PAW DFT in VASP, in r²SCAN, PBEsol and RPBE, at 450 eV, with the datasets N and Ti_pv, about 11 Å of vacuum and no dipole correction. The structure is r²SCAN's, and in PBEsol and RPBE it's scaled evenly to that method's own bulk volume, without being relaxed again. The self-consistent run, which gives the work function, has a Gaussian smearing of 0.06 eV, and k-points that span 60 Å or more. In its fixed potential we took the bands and their slopes at 89 k-points in r²SCAN, on a mesh that is 5 times as fine near the Fermi level. Our own script then continued each level linearly across its cell of that mesh, found the chemical potential at 300 K, and averaged the number of open channels over the electrons' energies. The bulk's values are calculated likewise, along the same direction. The nominal diameter and cross-section are those of a cylinder that holds the conductor's atoms at the bulk's mean volume for an atom. The excess energy is at 0 K, over as much of the bulk crystal as its atoms make. 1 fΩ m² is 10⁻¹⁵ Ω m², and one quantum is 77.5 µS.", "structure_found_by": "Of the round cuts of about this diameter through the crystal, we took the one that breaks the fewest bonds for its girth and keeps near the formula, by a count of bonds and not by DFT. It keeps r²SCAN's bulk lattice along its axis, in the shortest repeat. PBEsol relaxed all its atoms, both as cut and from a shaken start with no symmetry. The shaken one ended no lower, to within 4 meV, so r²SCAN then relaxed the other. Longer repeats and other packings weren't searched, so it needn't be the lowest form, and a real wire might reconstruct or break up. r²SCAN's relaxation has 0.1 eV of smearing, and k-points that span 40 Å or more. With those it also tried a start with parallel moments and one with mixed signs. The cell is 0.477 eV lower with moments, so it was relaxed again with them, and the other methods start from those. Each method's final run also started from larger moments, whose state is taken, with no further relaxation, if it's over 3 meV lower. r²SCAN was also searched again with its final run's settings, from parallel and mixed moments, and the lowest settled state is taken if it's over 3 meV lower, in that method alone and with no further relaxation. Another magnetic order may be lower still.", "tests": "Our sums gave free electrons' exact conductance within 1% in one, two and three dimensions, but they can miscount at a node or a small gap, usually upwards, unless the mesh there is very fine. Several metals' bulk conductances are within about 1% of those that a second code, our DFT code, gave by another method, and CoSi's and CuAl2's within 3%. A finer mesh moved most tested bulks' by at most about 1%. In six wires, of Cu, Ru, Mo, NiAl, CoSi and NbAs, a cutoff of 600 eV, 5 Å more vacuum or denser k-points in the self-consistent run moved r²SCAN's conductance by at most 1.3%, its excess energy by 0.2% and its work function by 0.09 eV (2%). Two other settings matter more. ", "lab_check": "The conductance hasn't been checked against measurements. The work functions missed our check, on 24 clean faces of ten elements, in films of 1.5 nm or more, against Derry, Kern and Worth's recommended values (as arXiv:1902.07811 quotes them). On average r²SCAN's were 0.28 eV (5.9%) off, PBEsol's 0.20 eV (4.2%) and RPBE's 0.41 eV (8.7%), mostly too low, where our mark was 5%. Their changes between faces were 38 to 43% off, against a mark of 35%, though about 89% had the right sign.", "doubts": ["Some of these results are doubtful; see the notes after them."], "results": {"r²SCAN": {"ballistic_conductance_along": {"[110]": {"in_quanta_of_2e2_over_h": 1.16, "per_area_of_the_cross_section_per_fOhm_m2": 0.471, "the_bulk's_per_fOhm_m2": 1.26, "over_the_bulk's": 0.375, "quanta_with_the_chemical_potential_shifted_by_eV": {"-0.2": 1.0, "-0.1": 1.01, "+0.1": 1.65, "+0.2": 2.22}, "percent_in_the_up_spin": 56, "conductivity_over_the_bulk's_if_all_states_had_one_lifetime": 0.238}}, "density_of_states_at_the_chemical_potential_per_eV_and_atom_of_the_conductor": 0.528, "the_bulk's_density_of_states": 0.409, "work_function_eV": 3.6, "excess_energy_eV_per_atom": 1.385, "excess_energy_per_nominal_surface_J_m2": 2.88, "moments_in_the_atoms'_spheres_muB": {"least": -0.04, "most": 0.5, "sum": 0.95}}, "PBEsol": {"lengths_scaled_by": 0.9933, "ballistic_conductance_along": {"[110]": {"in_quanta_of_2e2_over_h": 1.22, "per_area_of_the_cross_section_per_fOhm_m2": 0.505, "the_bulk's_per_fOhm_m2": 1.27, "over_the_bulk's": 0.398, "quanta_with_the_chemical_potential_shifted_by_eV": {"-0.2": 1.51, "-0.1": 1.19, "+0.1": 2.21, "+0.2": 2.93}, "percent_in_the_up_spin": 50, "conductivity_over_the_bulk's_if_all_states_had_one_lifetime": 0.165}}, "density_of_states_at_the_chemical_potential_per_eV_and_atom_of_the_conductor": 0.507, "the_bulk's_density_of_states": 0.404, "work_function_eV": 3.63, "excess_energy_eV_per_atom": 1.448, "excess_energy_per_nominal_surface_J_m2": 3.05, "moments_in_the_atoms'_spheres_muB": {"least": -0.03, "most": 0.48, "sum": 0.91}}, "RPBE": {"lengths_scaled_by": 1.0095, "ballistic_conductance_along": {"[110]": {"in_quanta_of_2e2_over_h": 1.2, "per_area_of_the_cross_section_per_fOhm_m2": 0.478, "the_bulk's_per_fOhm_m2": 1.23, "over_the_bulk's": 0.389, "quanta_with_the_chemical_potential_shifted_by_eV": {"-0.2": 1.08, "-0.1": 1.01, "+0.1": 2.18, "+0.2": 2.85}, "percent_in_the_up_spin": 49, "conductivity_over_the_bulk's_if_all_states_had_one_lifetime": 0.179}}, "density_of_states_at_the_chemical_potential_per_eV_and_atom_of_the_conductor": 0.481, "the_bulk's_density_of_states": 0.44, "work_function_eV": 3.49, "excess_energy_eV_per_atom": 1.153, "excess_energy_per_nominal_surface_J_m2": 2.35, "moments_in_the_atoms'_spheres_muB": {"least": -0.03, "most": 0.49, "sum": 0.9}}}, "agreement_on_the_conductance_per_area": {"[110]": {"range_across_methods_as_percent_of_their_mean": 7, "it_is": "below the bulk's in every method"}}, "inside_the_wire": {"about": "In r²SCAN. The shares of the conductance along [110] weigh each state by its projections on the atoms' spheres, which favour d orbitals.", "a_bond_joins_atoms_of_the_ideal_cut_within_A": 2.54, "percent_of_the_bulk's_bonds_lost": 39, "mean_change_in_a_bond's_length_percent": -5.4, "widest_distance_across_between_nuclei_A": 3.3, "percent_of_atoms_that_lost_a_bond": 100, "percent_of_the_conductance_on_those": 100}, "structure_in_r²SCAN": {"repeat_A": [[2.9943, 0.0, 0.0]], "currents'_directions": {"[110]": [1.0, 0.0, 0.0]}, "atoms_A": [["Ti", 0.0, 2.817, 5.758], ["N", 1.497, 2.166, 6.949], ["N", 1.497, 3.724, 4.748], ["N", 0.0, 4.512, 6.958], ["Ti", 1.497, 3.596, 8.046], ["Ti", 1.497, 5.234, 5.733]], "their_moments_muB": [0.04, -0.04, -0.04, -0.03, 0.53, 0.53]}, "notes_on_the_results": {"doubts": ["It has moments in r²SCAN, unlike the bulk in these runs. r²SCAN tends to overestimate a metal's moments, so they may be too large or spurious.", "In PBEsol and RPBE the conductance changes by over half within 0.1 eV of the chemical potential, so a small error in the levels would move it much."]}, "run_times": ["r²SCAN relaxation of a bulk crystal, in VASP, 2 runs (2 atoms): 19 to 41 s each on 16 vCPUs (AMD EPYC).", "r²SCAN bands of a bulk crystal, in VASP (2 atoms): 343 s on 16 vCPUs (Intel Xeon).", "PBEsol relaxation of a bulk crystal, in VASP, 2 runs (2 atoms): 12 to 13 s each on 16 vCPUs (AMD EPYC, Intel Xeon).", "PBEsol bands of a bulk crystal, in VASP (2 atoms): 87 s on 16 vCPUs (Intel Xeon).", "RPBE relaxation of a bulk crystal, in VASP, 2 runs (2 atoms): 11 to 15 s each on 16 vCPUs (AMD EPYC, Intel Xeon).", "RPBE bands of a bulk crystal, in VASP (2 atoms): 105 s on 16 vCPUs (Intel Xeon).", "PBEsol relaxation of a wire, in VASP, 2 runs (6 atoms): 53 to 69 s each on 16 vCPUs (AMD EPYC, Intel Xeon).", "r²SCAN relaxation of a wire, in VASP, 2 runs (6 atoms): 98 to 228 s each on 16 vCPUs (Intel Xeon).", "r²SCAN single point of a wire, in VASP, 5 runs (6 atoms): 55 to 168 s each on 16 vCPUs (AMD EPYC, Intel Xeon).", "r²SCAN bands of a wire, in VASP (6 atoms): 591 s on 16 vCPUs (Intel Xeon).", "r²SCAN single point of a bulk crystal, in VASP (2 atoms): 110 s on 16 vCPUs (Intel Xeon).", "PBEsol bands of a wire, in VASP (6 atoms): 295 s on 16 vCPUs (Intel Xeon).", "PBEsol single point of a wire, in VASP (6 atoms): 70 s on 16 vCPUs (Intel Xeon).", "PBEsol single point of a bulk crystal, in VASP (2 atoms): 24 s on 16 vCPUs (Intel Xeon).", "RPBE bands of a wire, in VASP (6 atoms): 427 s on 16 vCPUs (AMD EPYC).", "RPBE single point of a wire, in VASP (6 atoms): 75 s on 16 vCPUs (AMD EPYC).", "RPBE single point of a bulk crystal, in VASP (2 atoms): 41 s on 16 vCPUs (AMD EPYC)."]}